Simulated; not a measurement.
{"film": "amorphous In–Hf–Zn oxide (In:Hf:Zn = 3:1:2)", "defect": "one added H", "series": "Added H atoms in amorphous In–Hf–Zn oxide (In:Hf:Zn = 3:1:2), from site to site", "method": "Plane-wave PAW DFT in our DFT code, at the one k-point (¼, ¼, ¼) and at the film's own fixed lattice. r²SCAN found the structures, with the middle of a smooth cutoff at 330 eV in the searches and then at 540 eV. HSE06, DD-PBE0 and HISS are single points at those structures, at 510 eV. DD-PBE0 has 1/ε∞ = 0.251 of exact exchange, by the film's calculated ε∞, and HISS is a double range-separated hybrid. An even number of electrons was relaxed without spin, and then tested for a lower magnetic state in r²SCAN, but in the hybrids only at saddles with a narrow gap. \"HSE06, relaxed\" is no single point, but has each structure converged again in HSE06. At each charge DFT relaxed starting structures about the site, and for a full shell that stayed there a learned potential proposed more. The lowest form at the site was taken, which needn't be the lowest in the cell. Where hops were searched, it then settled, step by step, into any lower minimum that it reaches with its electrons kept, either over less than 0.2 eV or, if that minimum is no hop away, by a way no higher than its lowest hop. Values are for the settled form unless they say otherwise. H was searched throughout one sphere, of radius 3.5 Å about an O, so its forms lie at different places. At +1 it's a hydroxyl. At −1 it was searched as H⁻ on metal, and separately as a hydroxyl beside two electrons that metals trap within 4.2 Å of the H, and a level takes the lower of those in each method unless it says otherwise. That second search mostly began by drawing two metals together as the O between them made way, or by making room for a lone pair on any Sn, Sb or Ge. It had no learned potential, hops or settling, so how fast its form arises is unknown, and charge 0 wasn't started from it. A formation energy has the Fermi level at the conduction edge, counts O from ½O₂ and H from ½H₂ at rest, and has Kumagai and Oba's correction for a charge's images. A level (q/q′) is the Fermi level at which those charges tie. Levels are counted from the same method's conduction edge in the perfect cell, with its atoms at rest, so a negative one is in the gap and a positive one in the band. That edge is at Γ, from a 2×2×2 mesh. Electrons that spread over more than a quarter of the atoms are the band's, and give no value. Atoms' shares and charges, lengths and harmonic wavenumbers are r²SCAN's. A free energy adds the ideal gas and three modes for each atom that comes or goes, and no other change in the film's vibrations or edges. To see whether the glass itself had relaxed, each full shell's form was undone, with any missing O put back in the best of up to 25 holes. A form one hop away wasn't, and may include such a gain. It's the end of one of the lowest few hops, and others may end lower. A metal counts as bonded to O and to H within 2.65 and 2.45 Å for In, 2.75 and 2.45 Å for Hf and 2.5 and 2.25 Å for Zn. A bond to O is broken or made if it passes that by 0.15 Å on both sides. Coordinates are in Å from the O, the vacant site, the H or the middle of two H.", "film's_making": "The film is modelled by 6 cubic and periodic cells of 145 atoms, with no surface and no hydrogen of their own. They're fully oxidised (In at +3, Hf at +4, Zn at +2), so no cation dopes them, and they have no carriers. A learned potential cooled each from a melt, at 30 K/ps from 1,900 to 700 K, at no pressure. Its cations began mixed at random, and cells so small can't show whether they would separate. 1 more of this film's cells was dropped for beginning to crystallise. r²SCAN relaxed the cells to zero pressure, though a cube keeps a shear stress, mostly of 1 to 2 GPa, and aged them: it put a vacancy (neutral, and +2) or a proton at each O, or a hydride beside each metal atom, relaxed, undid that and relaxed again, and kept forms that were over 0.04 eV lower with no O–O or metal–metal bond. A wider search can still find lower ones. A sputtered or ALD film isn't made so, and its structure may differ.", "known_errors": "A random sample of defects was repeated, across some tens of amorphous oxides of In or Sn with various other cations. At the same structures, 34 r²SCAN levels differed in VASP by 0.03 eV, and 70 formation energies by 0.05 (root mean squares; 2 and 4% of the gap). From each method's conduction edge, 136 levels lay on average 0.53 eV higher in r²SCAN than in the RPA with G₀W₀'s edge, and 0.38 higher in HSE06 (20 and 14% of G₀W₀'s gap). DD-PBE0's and HISS's differed from the RPA's by 2 and 4% of it (root mean squares), though their gaps are 19 and 23% wider. None of those was a one-electron level, or that of a hydroxyl's own search. At 16 sites in ten oxides with other cations than In, Ga and Zn, about 50% more starts were added to r²SCAN's search for a hydroxyl at −1. Fourteen kept their energy within 0.05 eV. One came out 0.09 eV higher, and one 0.74 lower, which lowers its level by about a third of r²SCAN's gap. The following tests are of the same methods in amorphous In–Ga–Zn oxides. At 34 sites r²SCAN's search was repeated with twice the effort and another seed. Of their 60 forms, 49 kept their energy within 0.05 eV. Seven came out lower, by up to 0.4 eV (about 30% of r²SCAN's gap), and four higher, by up to 0.75. Forms in five compositions were relaxed again in cells eight times as large, in r²SCAN at the lower cutoff and with no new search. Some bare vacancies then gave their electrons to the band, and fell by 0.4 to 1.5 eV (30% of r²SCAN's gap or more), so the small cell can hold forms that a film wouldn't. They were all three neutral ones whose filled level lay within 0.3 eV of the conduction edge, three of 13 from there to 0.7, and seven of nine at +1 within 0.6, but none of 13 deeper forms. With electrons kept at the defect, 39 levels moved by 0.05 eV (root mean square; 4% of that gap), and 81 formation energies by 0.06, but 20 others, in which more than five atoms move over 0.5 Å, by 0.18 (15%). Those tests were made before the hydroxyl was searched at −1. With about twice the starts its energy stayed within 0.05 eV at 17 of 24 sites, fell at six, by up to 0.3 eV (about 25% of r²SCAN's gap), and rose at one, by 0.4. A site then also starts from the whole cell's other minima, which lowered about one in eight, by a median of 0.3 eV and up to 1.2. Others may be missed by as much. In cells eight times as large, 20 forms with two electrons trapped beside one H were relaxed again too. Five of the nine whose filled level lay over r²SCAN's conduction edge or within 0.3 eV of it gave them to the band, but none of 11 deeper ones. With their electrons kept, their levels moved by 0.05 eV (root mean square; 3% of r²SCAN's gap). With the hydroxyl, 13 r²SCAN levels differed in VASP by 0.02 eV (2% of the gap), and 11 lay on average 0.57 eV over the RPA's, HSE06's 0.36 over, DD-PBE0's 0.04 under and HISS's 0.06 over (19, 12, 1 and 2% of G₀W₀'s gap). The correction for images puts its whole charge at the H, which by a model of two point charges lowers its level by about 0.02 eV.", "lab_check": "Nothing that this method gives for defects in this film has been checked against measurements. Against six measured amorphous oxides with Sn or Mg, HSE06's gaps were on average 31% too narrow, and HISS's and DD-PBE0's 12 and 15% off (root mean squares). What follows is of the same method in oxides of In, Ga and Zn alone. We found no measured thermodynamic level or formation energy of this defect in an amorphous film, so those and their trends with composition are unchecked. r²SCAN and HSE06 make H a shallow donor in crystalline ZnO, In₂O₃ and β-Ga₂O₃, as H or muonium is observed to be, while DD-PBE0 and HISS put its (+1/−1) level 0.3 eV under β-Ga₂O₃'s conduction edge. In dense amorphous InGaZnO₄ each method makes the lowest H⁺ stabler than the lowest H⁻ up to the conduction edge, in all eight cells, and in HSE06 no neutral atom was stable at any of 58 sites, as measured carriers and muons imply. A hydroxyl beside two trapped electrons, which was searched after that check, is stabler than the cell's lowest H⁺ at the edge in one of them in DD-PBE0 and HISS, and in none in r²SCAN or HSE06. With no bar set, H⁻'s filled level there (at the 50 or so sites where it stood out from the valence band) was on average 27% shallower in HSE06 than a measured state that grows with H but may be OH's, and 3 to 6% deeper in HISS and DD-PBE0. Five of hydrogen's harmonic wavenumbers in crystalline ZnO and In₂O₃ were 5.3% from measured ones in r²SCAN (root mean square, with the stretches' anharmonicity taken out), which just misses our bar of 5%. HSE06's gap of amorphous InGaZnO₄ is 21% under measured ones, and DD-PBE0's and HISS's are 8 to 9% over.", "cell": {"atoms": "In30 Hf10 Zn20 O85", "side_Å": 12.23, "film's_density_g/cm³": 7.16}, "site": "cell 6, site 61, an O that was chosen at random, apart from its cell's others", "cell's_gap_eV": {"r²SCAN": 1.26, "HSE06": 2.25, "DD-PBE0": 2.96, "HISS": 3.13, "HSE06, relaxed": 2.32}, "calculated_static_permittivity_in_the_correction": 17.2, "charges": [{"charge": "+1", "starting_structures": "56, of which 19 went to another place or bonding", "hydrogen_is": "a hydroxyl", "hydrogen": [{"nearest_O_Å": 0.976, "next_O_Å": 1.95, "between_those_O_Å": 2.6, "nearest_O's_metals": "Zn at 1.99 Å (5 O), Zn at 2.10 Å (5 O), In at 2.28 Å (6 O)", "Bader_charge_e": 0.59}], "from_the_chosen_site_Å": 3.86, "film's_change": {"furthest_move": "O by 0.45 Å", "bonds_broken": "1 Zn–O"}, "atoms_within_3.5_Å_xyz": "H 0.00 0.00 0.00; O 0.84 0.00 -0.50; O -1.72 0.24 -0.89; O -0.68 -1.52 1.46; Zn -0.26 1.14 -1.88; Zn 2.04 0.99 0.73; In 1.19 -2.07 0.39; O -1.22 1.05 1.84; O 1.86 -0.58 2.01; Hf -2.69 -0.41 0.77; Zn -1.72 2.31 0.35; In 0.01 -0.25 3.06; O 1.12 2.78 0.82; O -0.67 3.02 -1.12; O 0.23 -3.15 -1.27; O -0.90 0.05 -3.32", "H's_wavenumbers_cm⁻¹": [3548, 1037, 720], "formation_energy_eV": {"r²SCAN": -0.37, "HSE06": -0.24, "DD-PBE0": 0.07, "HISS": 0.06, "HSE06, relaxed": -0.21}, "of_which_the_images'_correction_in_r²SCAN_eV": 0.09, "a_lower_form_one_hop_away": {"hop": "the proton moves to another O", "barrier_in_r²SCAN_eV": 0.56, "formation_energy_eV": {"r²SCAN": -0.57, "HSE06": -0.33, "DD-PBE0": -0.02, "HISS": 0.08, "HSE06, relaxed": -0.31}}, "to_add_for_a_free_energy_eV": {"for its H, against 0.05 bar of H₂": {"100 °C": 0.45, "250 °C": 0.57}}}, {"charge": "0", "searched_without": "any start from the hydroxyl beside trapped electrons, which with one electron may be a form too, and the lowest", "starting_structures": "2, of which 1 trapped their charge elsewhere in the film and 1 gave electrons to the conduction band", "no_form": "r²SCAN found none here, and the hybrids weren't tried."}, {"charge": "−1", "searched_as": "H⁻ on metal", "starting_structures": "45, of which 10 went to another place or bonding and 8 gave electrons to the conduction band", "hydrogen_is": "H on metal", "hydrogen": [{"nearest_O_Å": 2.376, "its_metals": "In at 1.79 Å (5 O), Hf at 2.11 Å (6 O)", "Bader_charge_e": -0.48}], "from_the_chosen_site_Å": 2.6, "film's_change": {"furthest_move": "O by 1.32 Å", "move_over_0.5_Å": "2 O", "bonds_broken": "1 In–O", "bonds_made": "1 In–O, 1 Hf–O and 1 Zn–O"}, "atoms_within_3.5_Å_xyz": "H 0.00 0.00 0.00; In 1.49 0.96 -0.19; Hf -2.05 0.42 0.31; O -1.64 0.43 -1.66; O -1.53 -1.10 1.66; O -1.09 1.36 1.95; O 2.18 -0.93 -1.45; O 2.19 0.31 1.74; O 1.25 -2.35 0.94; Zn -0.64 -2.63 0.87; In -0.78 -1.37 -2.39; O 1.08 1.79 -2.22; O 0.63 2.98 0.65; O -1.51 -2.76 -0.91; O -2.11 2.59 0.01", "H's_wavenumbers_cm⁻¹": [1672, 818, 715], "highest_filled_Kohn–Sham_level_with_over_8%_on_H,_where_near_or_over_the_valence_edge_eV": {"HSE06": -2.47, "DD-PBE0": -2.99, "HISS": -3.13, "HSE06, relaxed": -2.33}, "formation_energy_eV": {"r²SCAN": 1.07, "HSE06": 1.0, "DD-PBE0": 0.67, "HISS": 0.72, "HSE06, relaxed": 0.96}, "of_which_the_images'_correction_in_r²SCAN_eV": 0.09, "a_lower_form_one_hop_away": {"hop": "from H on metal to a hydroxyl", "barrier_in_r²SCAN_eV": 1.03, "formation_energy_eV": {"r²SCAN": 0.87, "HSE06": 0.58, "DD-PBE0": 0.27, "HISS": 0.31, "HSE06, relaxed": 0.54}}, "to_add_for_a_free_energy_eV": {"for its H, against 0.05 bar of H₂": {"100 °C": 0.31}}}, {"charge": "−1", "searched_as": "a hydroxyl beside two trapped electrons", "starting_structures": "98, of which 27 went to another place or bonding, 37 gave electrons to the conduction band and 6 trapped their charge elsewhere in the film", "hydrogen_is": "a hydroxyl", "hydrogen": [{"nearest_O_Å": 0.97, "next_O_Å": 2.29, "between_those_O_Å": 3.02, "nearest_O's_metals": "Hf at 2.22 Å (7 O), In at 2.24 Å (3 O)", "Bader_charge_e": 0.58}], "trapped_electrons": {"of_the_highest_filled_level": "In with 3 O has 35% (and gains 1.03 e), Hf with 5 O has 6% (and gains 0.05 e)", "closest_of_those_metals": "In–Hf at 3.14 Å, against 4.95 in the perfect film"}, "from_the_chosen_site_Å": 3.26, "film's_change": {"furthest_move": "In by 1.75 Å", "move_over_0.5_Å": "1 In and 1 O", "bonds_broken": "1 In–O"}, "atoms_within_3.5_Å_xyz": "H 0.00 0.00 0.00; O -0.83 -0.47 0.16; O 1.70 0.60 1.42; O 0.89 2.16 -1.04; Hf -0.56 -2.67 0.08; In -2.59 0.45 -0.89; Zn 2.29 -1.45 0.86; O 1.53 -2.33 -0.75; In 0.97 2.58 0.99; O 0.77 -2.36 1.65; O -0.61 -2.22 -2.05; O 1.38 0.06 -2.79; Zn 0.81 0.02 3.01; In -2.19 0.72 2.19; O -0.95 2.49 1.74; O 3.28 -0.08 -0.42; O -1.01 -0.67 3.13; O -2.06 2.53 -1.03; Hf 2.66 1.38 -1.75", "H's_wavenumbers_cm⁻¹": [3675, 838, 453], "trapped_electrons'_Kohn–Sham_level_eV": {"r²SCAN": -0.55, "HSE06": -1.1, "DD-PBE0": -1.78, "HISS": -1.58, "HSE06, relaxed": -1.13}, "formation_energy_eV": {"r²SCAN": 0.32, "HSE06": 0.0, "DD-PBE0": -0.31, "HISS": -0.32, "HSE06, relaxed": -0.02}, "of_which_the_images'_correction_in_r²SCAN_eV": 0.08, "to_add_for_a_free_energy_eV": {"for its H, against 0.05 bar of H₂": {"100 °C": 0.42}}, "relaxed_at_+1,_in_r²SCAN_at_the_lower_cutoff": {"over_the_form_given_at_+1_eV": 1.18, "film's_furthest_atom_from_its_first_place_Å": 2.0}}], "level_(+1/−1)_from_the_conduction_edge_eV": {"r²SCAN": 0.34, "HSE06": 0.12, "DD-PBE0": -0.19, "HISS": -0.19, "HSE06, relaxed": 0.1}, "that_level_with_each_form_at_−1_eV": {"searched as H⁻ on metal": {"r²SCAN": 0.72, "HSE06": 0.62, "DD-PBE0": 0.3, "HISS": 0.33, "HSE06, relaxed": 0.59}, "searched as a hydroxyl beside two trapped electrons": {"r²SCAN": 0.34, "HSE06": 0.12, "DD-PBE0": -0.19, "HISS": -0.19, "HSE06, relaxed": 0.1}}, "that_level_with_the_lower_forms_one_hop_away_eV": {"r²SCAN": 0.45, "HSE06": 0.17, "DD-PBE0": -0.15, "HISS": -0.2, "HSE06, relaxed": 0.14}, "stable_charge_at_the_conduction_edge,_before_any_hop": {"r²SCAN": "+1", "HSE06": "+1", "DD-PBE0": "−1", "HISS": "−1", "HSE06, relaxed": "+1"}, "those_methods_agree_on_it": false, "notes": ["At charge +1, it settled outside the places or the bonding that were searched, and the values are for where it went."], "note_on_the_runs": "A run of rough relaxations has up to four, with the time of all and the steps of the longest.", "run_times": ["rough r²SCAN relaxations of a search, in our DFT code, 61 runs (145 to 146 atoms): 82 to 3,677 s each on 4 vCPUs (AMD EPYC, Intel Xeon).", "relaxations with a learned potential, and not DFT, 2 runs (146 atoms): 8 s each on one shared H100.", "r²SCAN relaxation and single point, in our DFT code, 4 runs (145 to 146 atoms): 219 to 759 s each on 8 vCPUs (AMD EPYC, Intel Xeon).", "single points in HSE06, DD-PBE0, HISS, with the search for lower states, in our DFT code, 4 runs (145 to 146 atoms): 50 to 62 s each on one H100.", "HSE06 relaxation and single point, in our DFT code, 4 runs (145 to 146 atoms): 23 to 26 s each on one H100.", "r²SCAN force constants by finite differences, in our DFT code, 3 runs (146 atoms): 220 to 1,191 s each on 8 vCPUs (AMD EPYC, Intel Xeon).", "the molecule H₂ in each method, in our DFT code (2 atoms): 128 s on 8 vCPUs (AMD EPYC).", "single points in r²SCAN, HSE06, DD-PBE0, HISS, with the search for lower states, in our DFT code (145 atoms): 132 s on one H100.", "single points in HSE06, with the search for lower states, in our DFT code (145 atoms): 41 s on one H100."]}